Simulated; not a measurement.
{"formula": "La2Ga", "space_group": "Pnma", "property": "plasma frequency and Fermi velocity", "method": {"name": "r²SCAN", "program": "The DFT code and BoltzTraP2 26.3.1", "known_error": "In our tests on 28 metals, its plasma frequencies missed the measured ones by 13% in the median and were mostly too high, most of all in the magnets Fe and FeSn, at 1.7 and 2.6 times the measured."}, "notes": ["BoltzTraP2 interpolated the bands from 714 irreducible k-points. The sums over the Fermi surface are at 300 K, without spin–orbit coupling. The plasma frequency is Drude's, unscreened. All electrons are taken to have one mean free path λ, which isn't calculated. Correlations that make electrons heavier are left out."], "caution": "The crystal's structure or ground state is in some doubt; see the notes after the results.", "values": {"plasma_frequency_eV": 2.08, "rms_fermi_velocity_1e5_m_per_s": 2.87, "resistivity_times_mean_free_path_1e-16_ohm_m2": 34.8, "lowest_plasma_frequency_eV": 1.64, "highest_plasma_frequency_eV": 2.46, "resistivity_times_mean_free_path_along_best_axis_1e-16_ohm_m2": 26.4, "resistivity_times_mean_free_path_along_worst_axis_1e-16_ohm_m2": 51.3}, "structure": {"cell": {"a": 6.806, "b": 5.276, "c": 9.876}, "sites": [["La", "4c", 0.0047, 0.25, 0.1886], ["La", "4c", 0.2065, 0.25, 0.5812], ["Ga", "4c", 0.2256, 0.25, 0.8992]], "relaxed_in": "r²SCAN", "starting_structure": "a calculated one from the Alexandria database"}, "ground_state": {"method": "r²SCAN", "program": "dft", "energy_above_hull_meV_per_atom": 4, "magnetic_order": "none"}, "notes_on_the_results": {"notes": ["The plasma frequency is 2.46 eV along b, 2.06 along c and 1.64 along a, with a root mean square of 2.08. On their own k-mesh, these sums have 0.60 states per eV and atom at the Fermi level.", "The resistivity times λ is 26.4 × 10⁻¹⁶ Ω m² along b, 34.8 along c and 51.3 along a, with a harmonic mean of 34.8.", "The remaining notes are on the crystal's structure and ground state.", "Learned potentials relaxed some other structures of this formula and put them higher, and DFT didn't calculate them, so one may still be lower."]}, "run_times": {"this_property": ["r²SCAN single point with band energies, 7 runs (12 atoms, 120 k-points): from 13 s (bands at 48 k-points) to 48 s (bands at 714 k-points) on 16 vCPUs (AMD EPYC), summing to 3.5 min.", "BoltzTraP2, band interpolation and Boltzmann transport, 4 runs (12 atoms, 10 bands): from 3 s (48 irreducible k-points) to 4 s (714 irreducible k-points) on 4 vCPUs (AMD EPYC), summing to 13 s.", "Together these used 57 vCPU-minutes."]}}